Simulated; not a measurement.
{"formula": "Na4YNp3Se8", "space_group": "R-3m", "property": "band gap", "method": {"name": "HSE06, without phonons or spin–orbit coupling", "program": "dft", "known_error": "We have no test on such magnets, and in our tests on four magnetic dioxides of actinides HSE06 missed the measured gap by 0.3 eV on average."}, "notes": ["Whether the gap is direct is left open, since the calculated cell is nearly 4 copies of a smaller one, whose bands it folds together.", "HSE06 with spin–orbit coupling isn't set up here for magnets.", "Spin–orbit coupling, which is left out, splits a partly filled f shell, and may change this gap markedly.", "The remaining notes are on the crystal's structure and ground state.", "A partly filled 5f shell has several states in r²SCAN, and a calculation can end in one that is up to 0.1 eV per atom above the lowest, with another gap and another ranking of the magnetic orders.", "The ground state's moments on neptunium are the spins alone, without the orbital moments that spin–orbit coupling brings. The real moments on neptunium, and their order, may be quite different, or they may vanish.", "r²SCAN puts the filled 5f levels of neptunium too high and the empty ones too low, so the real gap may be much wider than r²SCAN's.", "r²SCAN+rVV10 can choose the wrong magnetic order, or give one to a crystal that really has none."], "caution": "The crystal's structure or ground state is in some doubt; see the notes after the results.", "values": {"band_gap_eV": 1.67, "gap_type": null, "least_direct_gap_eV": null, "band_gap_with_spin_orbit_eV": null}, "structure": {"cell": {"a": 8.428, "c": 20.504}, "sites": [["Na", "3a", 0, 0, 0], ["Na", "9e", 0.5, 0, 0], ["Y", "3b", 0, 0, 0.5], ["Np", "9d", 0.5, 0, 0.5], ["Se", "6c", 0, 0, 0.246], ["Se", "18h", 0.1635, 0.8365, 0.5788]], "relaxed_in": "r²SCAN+rVV10", "starting_structure": "a calculated one from the Alexandria database"}, "ground_state": {"method": "r²SCAN+rVV10", "program": "dft", "energy_above_hull_meV_per_atom": 1, "band_gap_eV": 0.69, "magnetic_order": "ferromagnetic", "kind_of_order_is_decided_in_this_method": false}, "notes_on_the_results": {"notes": ["The remaining notes are on the crystal's structure and ground state.", "The magnetic order is undecided, since the lowest states are too close to rank with confidence.", "The gap depends on the order: in r²SCAN+rVV10 and on the same k-points, another state, with opposed spins and no net moment, has a gap that is 0.15 eV wider."]}, "run_times": {"this_property": ["HSE06 single point with band energies, 2 runs (16 atoms, 16 k-points, bands at 2 k-points, spin-polarised): 7.7 to 28 min each on 16 vCPUs.", "PBEsol+U single point, 2 runs (16 atoms, 9 k-points, spin-polarised): 48 s to 11 min each on 4 vCPUs (Intel Xeon).", "PBEsol+U search for the lowest filling of the orbitals (16 atoms, 9 k-points, spin-polarised, light settings): 2.8 min on 4 vCPUs (Intel Xeon).", "Together these used 11 vCPU-hours."]}}